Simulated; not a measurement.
{"formula": "La4Ir3", "space_group": "I-43d", "property": "optical response and colour of a metal", "method": {"name": "r²SCAN", "program": "dft", "known_error": "In our tests on 21 metals, its reflectance near 633 nm missed the measured one by 4 percentage points in the median, but by 19 to 28 in copper, TiN and AuAl₂, and in an earlier test by 38 in VN."}, "notes": ["The spectrum is that of independent particles, without local fields or spin–orbit coupling. The free electrons' damping isn't calculated, but taken as 0.1 eV. The transitions between bands are smeared by 0.1 eV, and their lifetimes, which would smooth peaks and dips, are left out.", "A reflectance is a flat surface's at normal incidence, and the colour is that of its mirror reflection in daylight. They and ε are means over polarisations. The film is free-standing and has that mean ε, and the sunlight is AM1.5G. The sphere is far smaller than the wavelength, and a value for a range is a mean over photon energy. The dip is the lowest clear local minimum from 390 to 750 nm, and its place is only rough.", "r²SCAN misplaces the f levels of La, so the transitions from or to them are unreliable.", "The lowest plasmon is taken as the first energy at which ε₁ rises through zero with an ε₂ under 2, or under 5 if that zero is sharp. The strongest peak of energy loss can lie far higher. Over 8 eV ε₁ often grazes zero, so the plasmon can be many eV wide, and another zero could have counted. Its energy hasn't been tested against measurement."], "values": {"unscreened_plasma_energy_of_free_electrons_eV": 2.72, "lowest_plasmon_eV": 11.18, "interband_onset_eV": null, "reflectance_percent": {"450 nm": 58, "550 nm": 50, "633 nm": 50, "650 nm": 51}, "permittivity_at_633_nm": {"ε1": 5.8, "ε2": 20}, "dip_in_reflectance": {"wavelength_nm": 580, "reflectance_percent": 49}, "interband_ε2": {"0.5 eV": 49, "0.75 eV": 32, "1 eV": 29, "1.25 eV": 29, "1.5 eV": 25, "2 eV": 20, "3 eV": 18, "5 eV": 9.3}, "colour_CIELAB": {"L*": 76, "a*": 1, "b*": -7, "C*": 7}, "sunlight_absorbed_by_an_opaque_piece_percent": 45, "daylight_through_a_10_nm_film_percent": 20, "absorption_of_a_small_sphere_in_water_um2_per_um3": {"400 to 700 nm": 11, "700 to 1350 nm": 4.4}, "mean_interband_ε2_from_800_to_2500_nm": 31}, "structure": {"cell": {"a": 8.986}, "sites": [["La", "16c", 0.0573, 0.0573, 0.0573], ["Ir", "12a", 0.375, 0, 0.25]], "relaxed_in": "r²SCAN", "starting_structure": "a guess, made by putting other elements into another crystal's structure, and relaxing or resizing it with learned potentials"}, "ground_state": {"method": "r²SCAN", "program": "dft", "energy_above_hull_meV_per_atom": 0, "magnetic_order": "none"}, "notes_on_the_results": {"notes": ["The mean ε₁ first rises through zero at 0.62 eV, but with an ε₂ of 40 that is too damped to count as a plasmon. The lowest zero that is sharp, or has little loss, is the plasmon at 11.18 eV.", "Up to 8 eV, the mean ε₂ of the transitions between bands has a local peak of 27 at 2.6 eV. It is already over 1 at 0.3 eV, the lowest energy that is looked at, so no onset is given. A clear window, in which it stays under 1 just above the plasmon, is looked for only where the plasmon lies under 5 eV.", "The absorption of a small sphere of it in water has no strong, clear peak between 0.5 and 5 eV, but rises to 56 μm² per μm³ by 5 eV. The sphere's plasmon needs ε₁ near −3.5 and a small ε₂."]}, "run_times": {"this_property": ["r²SCAN single point with independent-particle optics (14 atoms, 6×6×6 k-mesh, 324 bands, k·p interpolation between the k-points): 3.9 min on 4 vCPUs (AMD EPYC)."]}}